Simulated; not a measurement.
{"formula": "TaO(AsO4)", "space_group": "P4/n", "property": "phonon spectrum", "method": {"name": "harmonic phonons by finite displacements in r²SCAN", "program": "The DFT code for the forces and phonopy 4.13 for the interpolation, with our own scripts for the force constants and sums", "known_error": "In our tests of r²SCAN on insulators without moments, the highest optical frequency at Γ, without any longitudinal shift, was typically 1.3% from the measured one (91 crystals) and the entropy at 298 K 1.2% (62), with nine in ten within about 6 and 4%, but one soft polar mode was 30% too low."}, "notes": ["The force constants are from frozen waves at 7 distinct wavevectors, on a superlattice that is at least 15 Å across.", "The LO–TO splitting is from Born charges and ε∞ found by perturbation theory with r²SCAN.", "The optical frequencies at Γ are without the shift of the longitudinal modes.", "The sums over the modes are given whether or not the crystal survives to each temperature, and leave out anharmonicity and thermal expansion.", "An instability between the calculated wavevectors could be missed, as could a weak one to a uniform strain.", "The Debye temperature is that of a Debye spectrum with the same mean frequency, and can lie far from the usual one, which rests on the sound waves.", "The dispersion's lines are in the reciprocal axes of the conventional cell, and run from Γ up to the wave that doubles the primitive cell. A point with * is interpolated, which is least sure for the lowest branches, and can make a real mode imaginary. At ζ = 0 the longitudinal modes have their shift for that direction.", "The values leave out spin–orbit coupling.", "The remaining notes are on the crystal's structure and ground state.", "In a wide-gap oxide of Ti, V, Nb, Ta, Mo or W, the gap in r²SCAN is typically 0 to 15% below the measured edge of absorption, by our tests."], "caution": "The crystal's structure or ground state is in some doubt; see the notes after the results.", "values": {"has_imaginary_modes": false, "highest_frequency_cm-1": 1027, "optical_frequencies_at_gamma_cm-1": [79, 79, 104, 133, 167, 173, 200, 200, 201, 201, 241, 241, 247, 247, 273, 288, 318, 318, 343, 343, 357, 413, 417, 425, 425, 451, 451, 456, 456, 630, 630, 826, 826, 827, 827, 841, 963, 989, 990], "highest_longitudinal_frequency_at_gamma_cm-1": 1023, "frequencies_at_zone_boundary_cm-1": {"Z": [53, 53, 97, 97, 119, 119, 156, 162, 165, 165, 175, 239, 246, 259, 259, 271, 277, 277, 296, 346, 351, 351, 352, 360, 360, 368, 414, 414, 435, 435, 508, 519, 822, 822, 823, 826, 826, 834, 904, 948, 1004, 1025], "X": [61, 61, 70, 70, 121, 121, 155, 155, 177, 177, 201, 201, 236, 236, 249, 249, 290, 290, 306, 306, 344, 344, 346, 346, 422, 422, 428, 428, 452, 452, 468, 468, 630, 630, 826, 826, 834, 834, 969, 969, 1010, 1010], "R": [84, 84, 105, 105, 136, 136, 147, 147, 181, 181, 223, 223, 239, 239, 260, 260, 306, 306, 314, 314, 331, 331, 355, 355, 370, 370, 417, 417, 423, 423, 524, 524, 819, 819, 824, 824, 837, 837, 938, 938, 1016, 1016], "A": [89, 89, 116, 116, 156, 156, 168, 168, 187, 187, 197, 197, 243, 243, 290, 290, 300, 300, 312, 312, 314, 314, 343, 343, 389, 389, 408, 408, 416, 416, 532, 532, 812, 812, 827, 827, 850, 850, 940, 940, 1021, 1021], "M": [90, 90, 97, 97, 136, 136, 154, 154, 160, 160, 221, 221, 236, 236, 272, 272, 286, 286, 293, 293, 326, 326, 362, 362, 424, 424, 439, 439, 443, 443, 464, 464, 630, 630, 812, 812, 855, 855, 964, 964, 1025, 1025]}, "dispersion_cm-1": {"(ζ, 0, 0)": {"ζ = 0": [0, 0, 0, 79, 79, 104, 133, 167, 173, 200, 200, 201, 207, 241, 247, 247, 273, 288, 316, 318, 343, 343, 351, 357, 413, 417, 425, 451, 451, 456, 456, 466, 630, 630, 826, 827, 827, 841, 963, 989, 990, 1004], "ζ = 1/4*": [35, 40, 57, 75, 103, 111, 140, 167, 172, 189, 200, 205, 213, 243, 243, 259, 269, 293, 311, 315, 342, 345, 349, 353, 417, 417, 424, 445, 452, 453, 460, 470, 630, 631, 826, 826, 829, 839, 964, 979, 997, 1012], "ζ = 1/2": [61, 61, 70, 70, 121, 121, 155, 155, 177, 177, 201, 201, 236, 236, 249, 249, 290, 290, 306, 306, 344, 344, 346, 346, 422, 422, 428, 428, 452, 452, 468, 468, 630, 630, 826, 826, 834, 834, 969, 969, 1010, 1010]}, "(ζ, ζ, 0)": {"ζ = 0": [0, 0, 0, 79, 79, 104, 133, 167, 173, 200, 200, 201, 207, 241, 247, 247, 273, 288, 316, 318, 343, 343, 351, 357, 413, 417, 425, 451, 451, 456, 456, 466, 630, 630, 826, 827, 827, 841, 963, 989, 990, 1004], "ζ = 1/4*": [56, 62, 78, 99, 103, 114, 143, 162, 170, 180, 204, 207, 219, 248, 252, 260, 272, 292, 307, 310, 333, 336, 354, 359, 419, 421, 432, 441, 452, 453, 461, 463, 630, 631, 822, 823, 837, 843, 964, 973, 1005, 1018], "ζ = 1/2": [90, 90, 97, 97, 136, 136, 154, 154, 160, 160, 221, 221, 236, 236, 272, 272, 286, 286, 293, 293, 326, 326, 362, 362, 424, 424, 439, 439, 443, 443, 464, 464, 630, 630, 812, 812, 855, 855, 964, 964, 1025, 1025]}, "(0, 0, ζ)": {"ζ = 0": [0, 0, 0, 79, 79, 104, 133, 167, 193, 200, 200, 201, 201, 241, 241, 247, 247, 273, 300, 318, 318, 343, 343, 357, 413, 417, 425, 425, 451, 451, 456, 488, 630, 826, 826, 827, 827, 841, 841, 963, 990, 1023], "ζ = 1/4*": [55, 55, 91, 91, 116, 147, 156, 156, 161, 187, 187, 197, 211, 249, 249, 265, 265, 276, 295, 337, 337, 344, 352, 352, 375, 392, 420, 420, 443, 443, 488, 507, 766, 824, 824, 832, 832, 838, 886, 952, 992, 1026], "ζ = 1/2": [53, 53, 97, 97, 119, 119, 156, 162, 165, 165, 175, 239, 246, 259, 259, 271, 277, 277, 296, 346, 351, 351, 352, 360, 360, 368, 414, 414, 435, 435, 508, 519, 822, 822, 823, 826, 826, 834, 904, 948, 1004, 1025]}}, "density_of_states": {"bin_width_cm-1": 100, "percent_of_modes": [7, 18, 18, 17, 13, 3, 1, 2, 11, 5, 4]}, "mean_frequency_cm-1": 416, "mean_frequency_by_element_cm-1": {"Ta": 184, "As": 344, "O": 477}, "debye_temperature_of_the_mean_frequency_K": 799, "widest_gap_cm-1": 97, "branch_groups": [{"branches": 32, "range_cm-1": [0, 532], "kinetic_energy_percent": {"O": 65, "Ta": 18, "As": 16}}, {"branches": 10, "range_cm-1": [629, 1027], "kinetic_energy_percent": {"O": 91}}], "zero_point_energy_meV_per_atom": 77.4, "vibrational_free_energy_meV_per_atom": {"50 K": 77, "100 K": 76, "200 K": 67, "298 K": 52, "600 K": -29, "1000 K": -191}, "vibrational_entropy_J_per_K_mol_atoms": {"50 K": 1.2, "100 K": 4.5, "200 K": 11.9, "298 K": 18.3, "600 K": 32.5, "1000 K": 44.4}, "isochoric_heat_capacity_J_per_K_mol_atoms": {"50 K": 2.6, "100 K": 7.4, "200 K": 14.1, "298 K": 17.8, "600 K": 22.4, "1000 K": 23.9}, "isochoric_specific_heat_at_298_K_J_per_g_K": 0.371, "mean_on_site_force_constant_N_per_m": {"Ta": 550, "As": 787, "O": 291}, "rms_displacement_along_one_axis_at_298_K_Å": {"Ta": 0.06, "As": 0.067, "O": 0.09}, "rms_displacement_along_one_axis_at_0_K_Å": {"Ta": 0.027, "As": 0.034, "O": 0.058}, "rms_displacement_by_axis_at_298_K_Å": {"Ta": {"c": 0.056, "perpendicular to c": 0.062}, "As": {"c": 0.075, "perpendicular to c": 0.062}, "O": {"c": 0.091, "perpendicular to c": 0.09}}}, "structure": {"origin_choice": 2, "cell": {"a": 6.61, "c": 3.969}, "sites": [["Ta", "2c", 0.25, 0.25, 0.2747], ["As", "2a", 0.25, 0.75, 0], ["O", "2c", 0.25, 0.25, 0.7348], ["O", "8g", 0.0458, 0.7004, 0.7638]], "relaxed_in": "r²SCAN", "starting_structure": "a calculated one from the Open Quantum Materials Database"}, "ground_state": {"method": "r²SCAN", "program": "dft", "energy_above_hull_meV_per_atom": 15, "magnetic_order": "none"}, "notes_on_the_results": {"notes": ["The zone's boundary is listed only where a wave doubles the cell. The softest mode there has 46% of its kinetic energy on Ta, 29% on As and 25% on O, and moves the atoms mostly perpendicular to c.", "The remaining notes are on the crystal's structure and ground state.", "The crystal lies 15 meV per atom above another structure of this formula, one from our own calculations in space group Cmc2_1."]}, "run_times": {"this_property": ["r²SCAN single point, 13 runs (14 atoms, 64 k-points): 16 to 28 s each on 4 vCPUs (Intel Xeon), summing to 5.2 min.", "r²SCAN single point, 61 runs: from 5 s (28 atoms, 32 k-points) to 65 s (56 atoms, 16 k-points) on 16 vCPUs, summing to 12 min.", "r²SCAN DFPT permittivity and Born charges with their ground state (14 atoms, 48 k-points, further k-points of its own for the field's response): 26 s on 16 vCPUs (Intel Xeon).", "phonopy, phonon spectrum and thermal properties from given force constants (14 atoms): 6 s on 4 vCPUs (Intel Xeon).", "phonopy, phonon density of states from given force constants (14 atoms): 3 s on 4 vCPUs (Intel Xeon).", "phonopy, phonon dispersion from given force constants (14 atoms): 2 s on 4 vCPUs (Intel Xeon).", "Together these used 3.6 vCPU-hours."]}}